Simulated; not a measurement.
{"defect": "a vacancy of O", "place": "4.7 Å into the amorphous ZrO₂ from interface 3, the second interface of SiO₂ with ZrO₂", "stack": "ZrO₂/SiO₂ on Si(001)", "series": ["the O vacancy in a stack of ZrO₂/SiO₂ on Si(001), by its depth at interface 3, the second interface of SiO₂ with ZrO₂"], "model": "The clean cell has 289 atoms and is 10.9 × 10.9 Å in the plane. It repeats 16 Å of Si, 6 Å of amorphous SiO₂, 10 Å of amorphous ZrO₂ and 6 Å of amorphous SiO₂, with no vacuum. The cell is a periodic stack of 16 Å of Si(001), at its own r²SCAN lattice in the plane, and 10 Å of amorphous ZrO₂, of about 5.5 g/cm³, with 6 Å of amorphous SiO₂ between them on each side. The channel's two faces have 24 Si–O and 4 Si–H bonds, and 2 Si–Si between their own atoms. The film has just enough oxygen to close every shell. The learned potentials NEP89 and PET-MAD melted the film and cooled it over about 160 ps, with restraints that kept the faces' chosen bonds, the layers and a small dipole, and kept it from crystallising. It was chosen from several such quenches for a clean gap and a weak field in the channel, in r²SCAN, as HfO₂/SiO₂ on Si(001), whose elements were then changed. r²SCAN made and undid 12 defects in it, to let it settle, and relaxed its atoms and its period. A real interface has many local structures, and this is only one model.", "method": "Plane-wave PAW DFT in our DFT code, with waves that fade out about a cutoff of 510 eV and end at 561, the one k-point (¼, ¼, ¼) and 0.01 eV of Gaussian smearing. The meta-GGA r²SCAN and the screened hybrid HSE06 each relaxed all the atoms, at a fixed lattice. The learned potential PET-MAD, which knows no charge, relaxed 38 starts near this site and proposed 2 forms. Rough neutral single points, and then the relaxed states' orbitals, suggested which charges could be stable with the Fermi level between about -1.6 and 1.8 eV on HSE06's scale below. No charge past ±4 was tried, nor past ±2 in a cell that differs from the clean one only by an O atom or an added H. r²SCAN relaxed the likeliest forms, and some that were built by rule, with the charge +2, +1, 0 or −1. In each charge that it held, it also relaxed any new form among the lowest two that another learned potential found from those forms and 32 or more distortions. That search had two rounds, whose starts and forms are counted together, repeats included. The second had more and other distortions, and handed up to twice as many forms to r²SCAN. HSE06 relaxed the lowest of them and further starts, with the charge +2, +1, 0, −1 or −2. Each charge's lowest state was then solved again, in every functional, with a free spin and a search for lower electronic states. A charge counts only if it stays at the defect. Its periodic images are removed by this study's own solution of Komsa and Pasquarello's model, with a Gaussian charge and a fitted dipole between layers of calculated permittivity, lined up at the far atoms. As a check, HSE06 relaxed each state again in a cell of twice the area, without that search. A layer's band edges are calculated apart, in the same functional on a k-mesh, and lined up by the potential at its inner atoms. They are the bulk material's, and lack a thin layer's confinement, though a monolayer's are those of the lone sheet. A crystal's have r²SCAN's shift from spin–orbit coupling, which nothing else has, and a glass's lie in the tails of its bands. No energy has vibrations or temperature.", "known_errors": "Against 10 measured levels of dangling bonds at Si and SiC under SiO₂, HSE06 was 0.58 eV off on average (28% of the gap). That failed our check, as it did no better between like cases than predicting no change. On Si its +1/0 levels were on average 0.31 eV too low (28%), and its 0/−1 levels 0.13 eV too high (12%). On SiC those of a C adatom over a second-layer C, which may not be the measured centre, were 2.01 eV too high (62%). Against 46 measured levels of main-group defects in bulk crystals, placed in the middle of such stacks' channels, HSE06 gave a value for 43, and was 0.13 eV off on average (7% of the gap). That missed our marks, but beat predicting no change between like cases. Against 24 measured levels of transition metals placed likewise, HSE06 was 0.18 eV off on average (13% of the gap). That passed our check. Against 9 measured levels in insulators, which are less surely assigned, HSE06 gave a value for 7, and was 0.54 eV off on average (8% of the insulator's calculated gap), mostly too low. That missed our marks, but beat predicting no change between like cases. Against 36 measured valence offsets at insulators, HSE06 was 0.73 eV off on average (36% of their size), mostly too low. That missed our marks, but beat predicting no change between like cases. HSE06's isotropic hyperfine couplings were a median of 22% from 9 measured ones. That missed our marks, but beat predicting no change between like cases. This stack's HSE06 barrier for holes from Si into amorphous SiO₂, as a mean over its interfaces, is 0.61 eV (14%) under the median of 4 laboratories' measurements. This stack's HSE06 barrier for electrons from the valence edge of Si into amorphous SiO₂, as a mean over its interfaces, is 0.63 eV (15%) under the median of 2 laboratories' measurements. A 4×4 k-mesh moved r²SCAN's formation energies of seven defects by up to 0.03 eV (about 1%) in a stack on Si that is 12 Å wide, and a Si vacancy's by 0.18 eV (about 5%) in one of 11 Å. The search for forms had one round unless the method says two, and it can miss a lower one, above all in a glass. After one round, a harder search put some charge over 0.1 eV lower in r²SCAN in 18 of 70 random defects, by 0.55 eV on average (19% of those formation energies) and up to 1.3. After two, a third round did so in 8 of 50 others, by 0.47 eV on average (23% of those formation energies) and up to 1.0. A state with fewer than two unpaired electrons had our DFT code's light search for lower electronic states, and its standard one lowered none of 180 such states. In 139 defects, VASP's r²SCAN levels on the same structures differed by 0.02 eV on average (0.8% of the first layer's HSE06 gap).", "notes": ["In HSE06's charge +2 every held start rebonded, so that the defect left the site at which it was made, or spread into the glass. A level to a charge that stayed includes that rearrangement, which needn't be undone when the carrier returns.", "In a cell of twice the area, charge −1 relaxed to other bonds, which is part of its change there.", "No vacancy was annealed. An ionic glass can close up around an ionised one, so charge +2 may reach lower forms, which would raise its levels. In two bulk cells of amorphous IGZO, anneals gained 0.5 to 0.9 eV, though much of that may have been the glass's own ageing.", "The defect may have further levels in its own layer's wider gap, since a charge whose orbital lies in the bands of Si can't be kept on it here.", "A level within about 1 eV of an edge of amorphous ZrO₂ may be that of a carrier which the glass traps by itself, beside the defect.", "At a level outside the gap of Si, one of the two charges would in time give its carrier to those bands. It stays at the defect here, since this thin cell's gap is wider or its own atoms hold it."], "conventions": "Edges, levels and orbitals count from each functional's own valence edge of Si, where that layer comes nearest to the defect. A formation energy has the Fermi level there, and exchanges atoms with O₂ molecules. Atoms keep their numbers in the clean stack. The near atoms' places count from the defect's centre, with z across the layers. Each is at its periodic image nearest that, so a bond may cross the cell's edge. An IAO charge is an atom's charge in our DFT code's intrinsic atomic orbitals. A distortion includes any shift of whole layers against each other, which so small a cell can exaggerate.", "the_site_in_the_clean_stack_in_HSE06": {"atoms": [{"atom": "O193", "bonds_angstrom": ["Zr 2.024", "Zr 2.041", "Zr 2.345"], "bond_angles_degrees": [102.6, 116.7, 130.5], "iao_charge": -0.81}], "distances_between_its_neighbours_angstrom": [3.41, 3.69, 3.74]}, "band_edges_eV": {"HSE06": {"Si": {"valence": 0.0, "conduction": 1.13}, "amorphous ZrO₂": {"valence": -3.22, "conduction": 1.84}, "amorphous SiO₂": {"valence": -3.85, "conduction": 3.62}}, "HISS": {"Si": {"valence": 0.0, "conduction": 1.41}, "amorphous ZrO₂": {"valence": -3.64, "conduction": 2.21}, "amorphous SiO₂": {"valence": -4.37, "conduction": 4.17}}, "TASK": {"Si": {"valence": 0.0, "conduction": 1.0}, "amorphous ZrO₂": {"valence": -2.98, "conduction": 1.7}, "amorphous SiO₂": {"valence": -3.62, "conduction": 4.88}}, "r²SCAN": {"Si": {"valence": 0.0, "conduction": 0.76}, "amorphous ZrO₂": {"valence": -2.75, "conduction": 1.24}, "amorphous SiO₂": {"valence": -3.26, "conduction": 3.1}}, "G₀W₀ from HSE06, in the bulk crystal, on HSE06's scale, with no like correction to the defect's levels": {"known_error": "G₀W₀'s edges aren't shown to be better than the hybrids'. It has no vertex terms or vibrations, its gap of Si is 1.41 eV, or 26% over the 1.12 measured at room temperature, and a start from r²SCAN made seven crystals' gaps 6 to 15% narrower.", "Si": {"valence": -0.55, "conduction": 0.86}}}, "lowest held charges as the Fermi level rises through the gap of Si": {"HSE06": ["+2"], "HISS": ["+2"], "TASK": ["+2"]}, "charge_transition_levels": [{"charges": "+2/+1", "eV": {"HSE06": 2.32, "HISS": 2.49, "TASK": 2.1}, "against Si": {"over the conduction edge": ["HSE06", "HISS", "TASK"]}, "in_HSE06": {"both_charges_can_be_the_lowest": false, "mass_weighted_distortion_angstrom_root_u": 12.9, "note": "The two charges differ in their bonds, so the distortion and any relaxation energy include that rebonding, which may have a barrier.", "from the edges of Si, eV": {"over_valence": 2.32, "under_conduction": -1.19}, "from the edges of amorphous ZrO₂, eV": {"over_valence": 5.54, "under_conduction": -0.48}, "from the edges of amorphous SiO₂, eV": {"over_valence": 6.17, "under_conduction": 1.3}, "eV in a cell of twice the area": 2.33}}, {"charges": "+2/−1", "eV": {"HSE06": 1.37, "HISS": 1.56, "TASK": 1.16}, "against Si": {"over the conduction edge": ["HSE06", "HISS", "TASK"]}, "in_HSE06": {"both_charges_can_be_the_lowest": true, "mass_weighted_distortion_angstrom_root_u": 14.2, "note": "The two charges differ in their bonds, so the distortion and any relaxation energy include that rebonding, which may have a barrier.", "from the edges of Si, eV": {"over_valence": 1.37, "under_conduction": -0.25}, "from the edges of amorphous ZrO₂, eV": {"over_valence": 4.59, "under_conduction": 0.47}, "from the edges of amorphous SiO₂, eV": {"over_valence": 5.22, "under_conduction": 2.25}, "eV in a cell of twice the area": 1.33}}, {"charges": "+1/0", "eV": {"HSE06": 0.52, "HISS": 0.66, "TASK": 0.47, "r²SCAN": 0.32}, "against Si": {"in the gap": ["HSE06", "HISS", "TASK", "r²SCAN"]}, "in_HSE06": {"both_charges_can_be_the_lowest": false, "from the edges of Si, eV": {"over_valence": 0.52, "under_conduction": 0.61}, "from the edges of amorphous ZrO₂, eV": {"over_valence": 3.74, "under_conduction": 1.33}, "from the edges of amorphous SiO₂, eV": {"over_valence": 4.37, "under_conduction": 3.11}, "at the fixed atoms of charge +1": {"vertical_level_eV": 1.26, "relaxation_energy_eV": 0.74}, "eV in a cell of twice the area": 0.48}}, {"charges": "0/−1", "eV": {"HSE06": 1.28, "HISS": 1.53, "TASK": 0.91}, "against Si": {"over the conduction edge": ["HSE06", "HISS"], "in the gap": ["TASK"]}, "in_HSE06": {"both_charges_can_be_the_lowest": false, "mass_weighted_distortion_angstrom_root_u": 4.5, "note": "The two charges differ in their bonds, so the distortion and any relaxation energy include that rebonding, which may have a barrier.", "from the edges of Si, eV": {"over_valence": 1.28, "under_conduction": -0.16}, "from the edges of amorphous ZrO₂, eV": {"over_valence": 4.5, "under_conduction": 0.56}, "from the edges of amorphous SiO₂, eV": {"over_valence": 5.13, "under_conduction": 2.34}, "at the fixed atoms of charge −1": {"vertical_level_eV": 0.33, "relaxation_energy_eV": 0.95}, "eV in a cell of twice the area": 1.19}}], "U = E(q+1) + E(q−1) − 2E(q), in eV, by q": {"0": {"HSE06": 0.77, "HISS": 0.87, "TASK": 0.45}}, "charge_states": [{"charge": "+2", "formation_energy_eV": {"HSE06": 3.5, "HISS": 3.57}, "in_HSE06": {"net_spin_moment_mu_B": 0, "atoms": [{"atom": "Zr174", "bonds_angstrom": {"O137": 1.997, "O125": 2.026, "O270": 2.037, "O172": 2.097, "O263": 2.174, "O279": 2.649}, "iao_charge": 1.61, "iao_charge_in_the_clean_stack": 1.63}, {"atom": "Zr204", "bonds_angstrom": {"O240": 1.939, "O288": 1.974, "O137": 1.999, "O219": 2.026, "O227": 2.514}, "iao_charge": 1.62, "iao_charge_in_the_clean_stack": 1.64}, {"atom": "Zr123", "bonds_angstrom": {"O265": 2.011, "O218": 2.06, "O142": 2.095, "O261": 2.106, "O270": 2.195, "O247": 2.25}, "iao_charge": 1.61, "iao_charge_in_the_clean_stack": 1.64}, {"atom": "Zr126", "bonds_angstrom": {"O219": 2.005, "O227": 2.034, "O188": 2.088, "O207": 2.14, "O187": 2.189, "O133": 2.212}, "iao_charge": 1.58, "iao_charge_in_the_clean_stack": 1.58}, {"atom": "O137", "bonds_angstrom": {"Zr174": 1.997, "Zr204": 1.999, "Zr283": 2.555}, "bond_angles_degrees": [102.2, 109.3, 147.1], "iao_charge": -0.79, "iao_charge_in_the_clean_stack": -0.81}, {"atom": "Zr148", "bonds_angstrom": {"O165": 1.966, "O172": 2.065, "O188": 2.103, "O279": 2.164, "O159": 2.169, "O146": 2.268}, "iao_charge": 1.62, "iao_charge_in_the_clean_stack": 1.63}, {"atom": "Zr239", "bonds_angstrom": {"O241": 1.939, "O231": 2.006, "O256": 2.097, "O215": 2.127, "O132": 2.183}, "iao_charge": 1.69, "iao_charge_in_the_clean_stack": 1.67}, {"atom": "O273", "bonds_angstrom": {"Zr283": 1.999, "Zr274": 2.135, "Zr208": 2.321}, "bond_angles_degrees": [103.0, 106.2, 144.5], "iao_charge": -0.79, "iao_charge_in_the_clean_stack": -0.83}], "distances_across_the_defect_angstrom": {"Zr174–Zr123": 3.73, "Zr174–Zr204": 3.83, "Zr204–Zr123": 4.22}, "new_bonds_angstrom": {"O124–Zr150": 2.7, "Zr126–O207": 2.14, "O137–Zr174": 2.0, "O137–Zr283": 2.55, "Zr204–O227": 2.51}, "broken_bonds_angstrom": {"Zr126–O137": 3.93, "O137–Zr148": 3.7, "Zr239–O273": 2.97}, "largest_move_of_a_host_atom_angstrom": {"within 5 Å": 2.12, "beyond": 0.43}, "included_correction_for_periodic_images_eV": -0.68, "near_atoms_angstrom": {"O137": [-0.93, 0.76, 0.22], "Zr174": [0.29, 1.93, -0.85], "Zr204": [-1.13, -0.47, 1.78], "O270": [1.99, 0.81, -0.82], "Zr123": [2.01, -1.38, -0.89], "O142": [0.18, -2.38, -1.12], "O240": [0.63, -0.4, 2.61], "O125": [-0.11, 1.28, -2.73], "O288": [-1.36, -2.38, 1.32], "O128": [-2.78, -0.17, -1.58], "O247": [1.72, -2.68, 0.93], "O172": [0.7, 3.26, 0.72], "Zr283": [-3.24, 1.54, -0.55], "O227": [-3.41, 0.53, 1.42], "O261": [3.65, -0.89, 0.34], "O279": [-1.85, 3.29, -0.08], "O277": [-0.57, -1.28, -3.53], "Zr168": [0.08, -3.82, 0.34], "O265": [2.28, -1.45, -2.88], "Zr208": [-1.97, 0.34, -3.45], "O219": [-1.91, 0.18, 3.53], "O273": [-2.52, 2.26, -2.27], "O263": [0.08, 3.73, -2.05], "Zr148": [-0.9, 4.17, 1.66], "O218": [3.41, -2.88, -1.07], "Zr126": [-3.38, 1.5, 3.2], "O188": [-2.64, 3.32, 2.49], "Zr274": [-1.97, 4.28, -1.88], "O165": [-1.55, -4.98, 1.03], "O146": [0.84, -5.29, 1.87], "O256": [-3.8, 1.17, -4.25], "O215": [-1.65, 3.88, -4.03], "O159": [-0.63, 4.61, 3.76], "O207": [-5.32, 0.62, 3.33], "O187": [-3.42, 1.11, 5.36], "Zr239": [-3.37, 3.08, -4.99], "O133": [-4.58, 3.05, 4.24], "O231": [-4.82, 3.81, -3.82], "O241": [-3.53, 2.62, -6.87], "O132": [-3.66, 5.2, -5.46]}}, "change of HSE06's formation energy in a cell of twice the area, eV": 0.02}, {"charge": "+1", "formation_energy_eV": {"HSE06": 5.82, "HISS": 6.05, "r²SCAN": 6.23}, "in_HSE06": {"net_spin_moment_mu_B": 1, "atoms": [{"atom": "Zr174", "bonds_angstrom": {"O125": 2.017, "O270": 2.026, "O172": 2.028, "O263": 2.135, "O279": 2.38}, "iao_charge": 1.4, "iao_charge_in_the_clean_stack": 1.63}, {"atom": "Zr204", "bonds_angstrom": {"O240": 1.892, "O219": 1.944, "O288": 2.078, "O137": 2.154}, "bond_angles_degrees": [77.5, 97.2, 99.4, 102.0, 104.5, 158.2], "iao_charge": 1.46, "iao_charge_in_the_clean_stack": 1.64}, {"atom": "Zr123", "bonds_angstrom": {"O265": 2.028, "O218": 2.058, "O142": 2.084, "O261": 2.12, "O270": 2.191, "O247": 2.241}, "iao_charge": 1.56, "iao_charge_in_the_clean_stack": 1.64}], "distances_across_the_defect_angstrom": {"Zr174–Zr123": 3.77, "Zr174–Zr204": 3.81, "Zr204–Zr123": 4.07}, "largest_move_of_a_host_atom_angstrom": {"within 5 Å": 0.34, "beyond": 0.17}, "hirshfeld_spins": {"Zr174": 0.39, "Zr204": 0.3}, "hyperfine_couplings_MHz": [{"atom": "Zr174", "isotope": "Zr-91", "isotropic": -272.5, "principal_values": [-299.1, -262.3, -256.2]}, {"atom": "Zr204", "isotope": "Zr-91", "isotropic": -148.7, "principal_values": [-180.9, -134.6, -130.7]}, {"atom": "O137", "isotope": "O-17", "isotropic": -15.5, "principal_values": [-23.0, -12.0, -11.7]}, {"atom": "O128", "isotope": "O-17", "isotropic": -15.3, "principal_values": [-20.7, -12.7, -12.6]}], "localised_orbitals": [{"eV": -0.87, "spin": "up", "filling": 1.0, "share_on_the_near_atoms": 0.88, "largest_shares": {"Zr174": 0.33, "Zr204": 0.25, "O137": 0.07, "O128": 0.05}}, {"eV": 1.1, "spin": "down", "filling": 0.0, "share_on_the_near_atoms": 0.82, "largest_shares": {"Zr174": 0.28, "Zr204": 0.21, "O128": 0.05, "O137": 0.05}}, {"eV": 1.71, "spin": "up", "filling": 0.0, "share_on_the_near_atoms": 0.61, "largest_shares": {"Zr174": 0.25, "Zr274": 0.06, "O270": 0.06, "Zr123": 0.05}}, {"eV": 1.9, "spin": "up", "filling": 0.0, "share_on_the_near_atoms": 0.42, "largest_shares": {"Zr174": 0.18, "Zr182": 0.11, "Zr126": 0.04, "Zr204": 0.04}}], "included_correction_for_periodic_images_eV": -0.17, "near_atoms_angstrom": {"Zr204": [-0.85, -0.38, 1.89], "Zr174": [0.28, 2.0, -0.86], "O270": [1.92, 0.82, -0.81], "Zr123": [1.98, -1.37, -0.87], "O142": [0.2, -2.42, -1.18], "O288": [-1.26, -2.31, 1.25], "O240": [0.83, -0.51, 2.76], "O137": [-1.11, 1.74, 2.14], "O125": [-0.23, 1.33, -2.69], "O128": [-2.77, -0.07, -1.56], "O247": [1.66, -2.65, 0.94], "O172": [0.76, 3.27, 0.65], "O279": [-1.77, 3.05, -0.24], "O261": [3.6, -0.89, 0.4], "O277": [-0.57, -1.22, -3.56], "Zr168": [0.05, -3.86, 0.35], "Zr283": [-3.44, 1.65, -0.68], "O265": [2.29, -1.41, -2.87], "O219": [-2.07, -0.28, 3.4], "O263": [0.1, 3.76, -2.05], "O218": [3.4, -2.84, -1.04]}}, "change of HSE06's formation energy in a cell of twice the area, eV": 0.03, "higher_forms_without_the_electronic_search": {"HSE06": [{"eV_higher": 0.07, "net_spin_moment_mu_B": 1, "new_bonds_angstrom": {"Zr174–O244": 2.25}, "broken_bonds_angstrom": {"Zr141–O244": 3.19, "Zr174–O279": 3.22}}], "r²SCAN": [{"eV_higher": 0.14, "net_spin_moment_mu_B": 1, "new_bonds_angstrom": {"Zr174–O244": 2.29}, "broken_bonds_angstrom": {"Zr141–O244": 3.17, "Zr174–O279": 3.11}}]}}, {"charge": "0", "formation_energy_eV": {"HSE06": 6.34, "HISS": 6.72, "r²SCAN": 6.55}, "in_HSE06": {"net_spin_moment_mu_B": 0, "atoms": [{"atom": "Zr174", "bonds_angstrom": {"O270": 1.993, "O125": 2.026, "O172": 2.037, "O263": 2.299, "O279": 2.588, "Zr204": 3.627}, "iao_charge": 1.19, "iao_charge_in_the_clean_stack": 1.63}, {"atom": "Zr204", "bonds_angstrom": {"O240": 1.901, "O219": 2.012, "O288": 2.077, "O137": 2.234, "Zr174": 3.627}, "iao_charge": 1.36, "iao_charge_in_the_clean_stack": 1.64}, {"atom": "Zr123", "bonds_angstrom": {"O265": 2.041, "O218": 2.079, "O142": 2.092, "O261": 2.129, "O270": 2.174, "O247": 2.243}, "iao_charge": 1.53, "iao_charge_in_the_clean_stack": 1.64}], "distances_across_the_defect_angstrom": {"Zr174–Zr123": 3.62, "Zr174–Zr204": 3.63, "Zr204–Zr123": 3.98}, "largest_move_of_a_host_atom_angstrom": {"within 5 Å": 0.27, "beyond": 0.18}, "localised_orbitals": [{"eV": -0.07, "spin": "both", "filling": 1.0, "share_on_the_near_atoms": 0.89, "largest_shares": {"Zr174": 0.34, "Zr204": 0.26}}, {"eV": 1.9, "spin": "both", "filling": 0.0, "share_on_the_near_atoms": 0.56, "largest_shares": {"Zr174": 0.15, "Zr123": 0.09, "Zr283": 0.07, "Zr204": 0.06}}], "included_correction_for_periodic_images_eV": 0.0, "near_atoms_angstrom": {"Zr204": [-0.82, -0.33, 1.8], "Zr174": [0.35, 1.87, -0.83], "O270": [2.03, 0.81, -0.85], "Zr123": [1.97, -1.37, -0.84], "O142": [0.23, -2.47, -1.22], "O288": [-1.25, -2.28, 1.24], "O240": [0.84, -0.48, 2.72], "O125": [-0.16, 1.32, -2.71], "O137": [-1.08, 1.84, 2.24], "O128": [-2.8, -0.11, -1.56], "O247": [1.66, -2.68, 0.95], "O172": [0.77, 3.25, 0.61], "O279": [-1.82, 3.13, -0.18], "O261": [3.61, -0.94, 0.44], "Zr283": [-3.37, 1.62, -0.61], "O277": [-0.57, -1.21, -3.58], "Zr168": [0.05, -3.86, 0.34], "O265": [2.3, -1.42, -2.86], "O219": [-2.03, -0.22, 3.41], "O263": [0.07, 3.78, -2.09], "O218": [3.4, -2.86, -1.03]}}, "change of HSE06's formation energy in a cell of twice the area, eV": -0.01}, {"charge": "−1", "formation_energy_eV": {"HSE06": 7.62, "HISS": 8.25}, "in_HSE06": {"net_spin_moment_mu_B": 1, "atoms": [{"atom": "Zr174", "bonds_angstrom": {"O125": 2.033, "O172": 2.06, "O270": 2.107, "O279": 2.482, "O263": 2.645, "Zr204": 3.343}, "iao_charge": 1.05, "iao_charge_in_the_clean_stack": 1.63}, {"atom": "Zr204", "bonds_angstrom": {"O240": 1.911, "O288": 2.057, "O219": 2.071, "O137": 2.247, "Zr174": 3.343}, "iao_charge": 1.31, "iao_charge_in_the_clean_stack": 1.64}, {"atom": "Zr123", "bonds_angstrom": {"O265": 2.073, "O261": 2.116, "O270": 2.116, "O142": 2.138, "O218": 2.183, "O247": 2.285}, "iao_charge": 1.45, "iao_charge_in_the_clean_stack": 1.64}, {"atom": "O173", "bonds_angstrom": {"Si135": 1.614, "Zr140": 1.973}, "bond_angles_degrees": [149.6], "iao_charge": -0.85, "iao_charge_in_the_clean_stack": -0.86}, {"atom": "Zr208", "bonds_angstrom": {"O128": 2.048, "O286": 2.123, "O125": 2.157, "O277": 2.166, "O256": 2.182, "O273": 2.22, "O200": 2.284}, "iao_charge": 1.57, "iao_charge_in_the_clean_stack": 1.58}], "distances_across_the_defect_angstrom": {"Zr174–Zr204": 3.34, "Zr174–Zr123": 3.44, "Zr204–Zr123": 3.78}, "broken_bonds_angstrom": {"O173–Zr208": 2.92}, "largest_move_of_a_host_atom_angstrom": {"within 5 Å": 0.25, "beyond": 0.33}, "hirshfeld_spins": {"Zr174": 0.41, "Zr283": 0.15, "Zr123": 0.14}, "hyperfine_couplings_MHz": [{"atom": "Zr174", "isotope": "Zr-91", "isotropic": 31.8, "principal_values": [13.8, 25.7, 55.9]}, {"atom": "Zr123", "isotope": "Zr-91", "isotropic": -28.2, "principal_values": [-41.9, -24.8, -17.9]}, {"atom": "Zr283", "isotope": "Zr-91", "isotropic": -22.7, "principal_values": [-38.7, -17.7, -11.8]}, {"atom": "Zr204", "isotope": "Zr-91", "isotropic": 25.8, "principal_values": [17.1, 27.8, 32.6]}], "localised_orbitals": [{"eV": -0.19, "spin": "up", "filling": 1.0, "share_on_the_near_atoms": 0.89, "largest_shares": {"Zr174": 0.31, "Zr204": 0.26, "Zr123": 0.09}}, {"eV": 0.1, "spin": "down", "filling": 1.0, "share_on_the_near_atoms": 0.9, "largest_shares": {"Zr174": 0.32, "Zr204": 0.32, "Zr123": 0.07}}, {"eV": 0.57, "spin": "up", "filling": 1.0, "share_on_the_near_atoms": 0.87, "largest_shares": {"Zr174": 0.37, "Zr123": 0.1, "Zr283": 0.09, "Zr204": 0.08}}], "included_correction_for_periodic_images_eV": -0.17, "near_atoms_angstrom": {"Zr174": [0.17, 1.72, -0.66], "Zr204": [-0.74, -0.4, 1.76], "Zr123": [1.91, -1.25, -0.81], "O270": [2.07, 0.86, -0.92], "O142": [0.22, -2.48, -1.25], "O288": [-1.27, -2.31, 1.23], "O240": [0.88, -0.51, 2.77], "O125": [-0.21, 1.35, -2.62], "O137": [-1.05, 1.8, 2.12], "O128": [-2.83, -0.14, -1.55], "O247": [1.62, -2.66, 0.96], "O172": [0.77, 3.23, 0.61], "O279": [-1.78, 3.18, -0.19], "O261": [3.58, -0.91, 0.45], "Zr283": [-3.36, 1.59, -0.57], "O277": [-0.58, -1.17, -3.58], "Zr168": [0.04, -3.85, 0.31], "O265": [2.29, -1.38, -2.84], "Zr208": [-2.02, 0.43, -3.34], "O219": [-1.97, -0.23, 3.42], "O273": [-2.7, 2.31, -2.39], "O263": [0.03, 3.88, -2.19], "O218": [3.38, -2.84, -1.01], "O200": [-3.06, -1.58, -3.65], "O286": [-1.08, 1.39, -4.98], "O256": [-3.84, 1.13, -4.33], "Zr140": [-0.52, -0.04, -6.31], "Si135": [-3.43, -1.63, -5.3], "O173": [-2.38, -0.65, -6.04]}}, "change of HSE06's formation energy in a cell of twice the area, eV": -0.1}], "to_add_to_HSE06's_formation_energies_eV": {"with O from amorphous ZrO₂ that is in equilibrium with the element Zr": -5.16, "with O from amorphous SiO₂ that is in equilibrium with the element Si": -4.29}, "charges_tried_and_not_held": {"HSE06": {"−2": "an electron lay in the stack's own empty states, wholly or in part"}, "r²SCAN": {"−1": "an electron lay in the stack's own empty states, wholly or in part"}}, "agreement_of_the_functionals": {"formation_energies_of_one_sign": "4 of 4"}, "run_times": ["r²SCAN relaxation in our DFT code, 7 runs (288 to 289 atoms): 106 to 1,532 s each on 16 vCPUs (AMD EPYC, Intel Xeon).", "search of the defect's forms with the learned potential PET-MAD, 2 runs (288 atoms): 482 to 563 s each on 16 vCPUs (AMD EPYC).", "r²SCAN single point with a search for lower states in our DFT code, 3 runs (288 to 289 atoms): 267 to 2,562 s each on 16 vCPUs (AMD EPYC, Intel Xeon).", "r²SCAN rough single points on the proposed forms in our DFT code (288 atoms): 59 s on 16 vCPUs (AMD EPYC).", "relaxations with a learned potential, and not DFT, 4 runs (288 atoms): 9 to 19 s each on one shared H100.", "HSE06 relaxation in our DFT code, 6 runs (288 to 289 atoms): 479 to 3,611 s each on 32 vCPUs (AMD EPYC, Intel Xeon).", "HSE06 single point with a search for lower states in our DFT code (289 atoms): 1,065 s on 32 vCPUs (AMD EPYC).", "HSE06 relaxation in our DFT code, 6 runs (288 to 578 atoms): 47 to 254 s each on one H100.", "HSE06 single point with a search for lower states in our DFT code, 7 runs (288 atoms): 61 to 278 s each on one H100.", "HISS single point with a search for lower states in our DFT code, 4 runs (288 atoms): 75 to 110 s each on one H100.", "HISS single point with a search for lower states in our DFT code (289 atoms): 1,199 s on 32 vCPUs (AMD EPYC).", "TASK single point with a search for lower states in our DFT code, 4 runs (288 atoms): 19 to 32 s each on one H100.", "TASK single point with a search for lower states in our DFT code (289 atoms): 371 s on 16 vCPUs (AMD EPYC)."]}